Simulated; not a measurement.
{"material": "amorphous SiO₂/largely crystalline HfO₂ with an oxide layer of 50% Al and 50% Y", "family": "dipole layers between amorphous silica and largely crystalline hafnia", "design": {"dopant": "Y", "codopant": "Al", "share": 50}, "added_cations_1e14_per_cm2": {"Al": 3.63, "Y": 3.63}, "method": "Learned potentials made this structure. NEP89 quenched the two films, and PET-MAD relaxed them, and then, with every mass set to 25 u, melted the middle of the stack at 5000 K, held it at 3200 K for 4.5 ps, cooled it to 1400 K in 9 ps and then to 100 K, and relaxed it. r²SCAN at 500 eV (PAW, Γ point, dipole correction) then relaxed it for up to 12 steps, towards 0.12 eV/Å. Atoms tagged 0 stayed where the potentials put them, and those tagged 2 moved as one body. The undoped stacks' and crystalline oxides' values were calculated beforehand in the DFT code, with the same PAW files. A threshold shift is the vacuum step of a blank, which is the same stack with a layer of HfO₂, less this stack's.", "check_against_measurements": "This method missed its check: for six elements, differences between mean shifts were 0.32 V off, where 0.25 was allowed and predicting no change gives 0.44. That supports a large change's direction, and not its size. The other quantities are unchecked. Measured with Al alone, in other stacks: +40 mV for each 10¹⁴/cm² (Suarez-Segovia et al., IEEE Electron Device Letters), and +0.12 V for 0.56 nm of its oxide (Zheng et al., IEEE Transactions on Electron Devices, 2022). Measured with Y alone, in other stacks: −0.14 V for 0.1 nm of its oxide, and −0.22 V for 0.7 nm (Zheng et al., IEEE Transactions on Electron Devices, 2022).", "limits": "There is no silicon channel, gate metal or fixed charge, and the layer was put at the interface by hand. The potentials have no explicit long-range electrostatics. PET-MAD's energies favour large dipoles more than r²SCAN's do, so it probably exaggerates differences between layers. The slab's free faces can set its gap. The melt's height is fixed by an assumed volume for each oxide, which the added thickness mostly repeats.", "note": "This is one small glass. Its step scatters from glass to glass by 0.6 to 1.2 V, depending on the layer, so only the mean of many is a prediction. A state's shares are as the DFT code divides it among the atoms, and another division would give other shares.", "zero_of_the_shifts": "The blank only adds HfO₂ to HfO₂, which should shift nothing, yet its vacuum step lies 0.26 ± 0.05 V from that of the stack with no layer, for an unknown cause. So the zero of these shifts is unsure by about that much, and those from the blank were mostly more negative than the measured ones. This layer's mean shift is negative from the blank and positive from the stack with no layer, so the calculation doesn't show which way it moves a threshold.", "threshold_shift_of_all_cells_V": {"mean": -0.181, "standard_error": 0.07, "cells": 128, "mean_from_the_stack_with_no_layer": 0.084}, "r2SCAN": {"vacuum_step_hafnia_less_silica_eV": -2.021, "slab_gap_eV": 4.297, "highest_filled_state_shares": {"O": 0.93, "Si": 0.01, "Hf": 0.05, "Y": 0.01, "Al": 0.0}, "lowest_empty_state_shares": {"O": 0.41, "Si": 0.0, "Hf": 0.57, "Y": 0.01, "Al": 0.0}, "threshold_shift_V": 1.273, "largest_force_left_eV_per_angstrom": 0.097, "dopants": {"Al": {"effective_coordination_number": 4.32, "oxygen_bond_angstrom": 1.799, "share_of_its_oxygens_on_Si": 0.41, "share_of_its_oxygens_on_Hf": 0.71}, "Y": {"effective_coordination_number": 5.13, "oxygen_bond_angstrom": 2.228, "share_of_its_oxygens_on_Si": 0.25, "share_of_its_oxygens_on_Hf": 0.75}}, "Si_O_Si_bridges": 42, "oxygens_on_one_Si": 12, "O_O_bonds": 0}, "structure_from_the_learned_potentials": {"cell_angstrom": [10.5, 10.5, 29.0], "elements": "O Si Si O Si Si O O O O O O O O Si Si O Si O O Si O Si O O O O O O O O O Si Si Si Si O Si O O O O O O O O O Si Si Si O O Si O Si Si Si O O Si O Si O O O O O O O O Si O O O O Hf O Hf Hf O O Hf O O Hf O O O O O O O O O Hf O O O O Hf Hf O Hf Hf Hf O O Hf O Hf O O Hf Hf Hf O Hf O Hf Hf O Hf O O O O O O O O O O O O Hf O O Hf O O Hf Hf O O O Y O Al Y O Al O O O O Y O O Y Al O Al O O", "tags": "00111101010010011110101010000111100000111001111110000100010111100000100121211221211121122222111212121221122221222221121211111112212111122221121211111111111111111111", "positions_angstrom": [[3.792, 8.636, 7.793], [7.759, 6.128, 6.06], [9.54, 0.985, 9.42], [8.561, 6.402, 12.46], [10.462, 8.728, 9.018], [2.172, 9.388, 11.128], [2.529, 9.743, 5.864], [4.192, 4.998, 9.962], [0.84, 8.974, 7.668], [9.664, 7.357, 9.05], [9.82, 1.981, 8.196], [0.315, 0.647, 6.176], [0.991, 8.676, 10.298], [5.934, 2.507, 5.77], [5.158, 8.145, 8.535], [5.808, 0.464, 11.967], [8.177, 3.767, 12.411], [3.181, 1.114, 9.237], [4.364, 1.097, 12.331], [5.305, 6.587, 8.152], [10.31, 0.25, 12.046], [7.894, 6.068, 7.671], [5.357, 4.235, 10.793], [7.062, 10.428, 5.724], [6.042, 3.0, 9.992], [6.581, 5.103, 5.612], [7.075, 1.338, 7.922], [5.059, 8.904, 5.487], [7.426, 7.683, 5.651], [5.131, 8.196, 10.153], [3.213, 8.47, 11.922], [6.096, 0.446, 10.376], [8.088, 5.214, 11.532], [0.003, 4.905, 6.199], [1.467, 10.311, 6.949], [2.9, 5.617, 5.993], [6.392, 8.9, 7.792], [5.436, 4.038, 6.078], [4.535, 3.68, 12.072], [5.102, 6.931, 12.694], [8.326, 1.668, 10.213], [0.161, 3.307, 6.046], [8.515, 2.015, 5.873], [6.514, 5.274, 11.141], [1.383, 10.188, 12.439], [0.223, 0.837, 10.549], [2.972, 2.283, 10.398], [1.297, 6.648, 15.062], [6.087, 1.571, 9.202], [7.073, 1.446, 6.304], [10.377, 5.223, 7.798], [4.625, 1.343, 8.502], [3.629, 8.592, 6.158], [8.85, 5.099, 10.061], [6.535, 8.962, 6.153], [9.963, 1.967, 6.576], [4.356, 5.309, 8.417], [2.436, 2.609, 13.162], [9.2, 5.596, 5.478], [3.487, 2.421, 11.969], [3.067, 10.282, 10.153], [4.84, 8.186, 11.778], [9.36, 9.933, 8.983], [1.372, 5.433, 5.525], [4.016, 4.548, 5.406], [2.956, 5.472, 7.619], [5.168, 4.098, 7.693], [2.117, 0.875, 8.023], [9.714, 1.55, 12.79], [3.246, 7.139, 5.586], [9.157, 5.873, 8.651], [6.933, 1.424, 12.719], [4.326, 7.527, 23.594], [2.5, 1.573, 17.874], [0.829, 10.342, 23.549], [6.082, 10.485, 19.505], [4.278, 4.272, 19.838], [0.828, 3.722, 22.059], [4.329, 8.973, 22.072], [9.788, 1.3, 17.617], [6.08, 5.137, 21.577], [4.132, 2.949, 18.001], [8.186, 6.117, 18.979], [2.901, 7.0, 18.806], [4.328, 3.721, 22.061], [5.938, 4.147, 14.591], [4.653, 7.313, 16.104], [6.08, 10.387, 21.587], [0.827, 5.087, 23.534], [7.826, 10.341, 23.548], [7.83, 5.088, 23.534], [2.578, 5.136, 21.578], [7.739, 1.106, 19.126], [9.695, 9.193, 17.892], [2.324, 5.291, 19.541], [7.826, 2.283, 23.59], [8.166, 8.629, 15.764], [7.826, 7.528, 23.592], [4.056, 2.741, 16.033], [6.077, 6.383, 23.164], [4.354, 8.103, 17.808], [4.326, 2.281, 23.592], [0.828, 8.975, 22.074], [2.663, 0.173, 19.431], [8.974, 10.412, 16.146], [2.579, 2.607, 21.777], [9.578, 7.86, 21.782], [7.828, 8.974, 22.073], [9.577, 10.387, 21.592], [6.34, 5.139, 19.445], [6.077, 7.86, 21.781], [2.577, 10.388, 21.589], [9.577, 6.382, 23.164], [9.576, 1.14, 23.173], [2.578, 6.383, 23.164], [0.86, 9.238, 19.955], [0.827, 2.649, 18.216], [0.828, 2.284, 23.588], [9.566, 0.068, 19.446], [6.077, 1.136, 23.171], [10.369, 5.842, 15.145], [1.078, 8.001, 18.315], [10.263, 10.132, 14.768], [4.312, 9.322, 19.956], [8.004, 3.885, 19.922], [5.724, 6.857, 18.688], [7.84, 9.175, 19.917], [9.577, 2.608, 21.778], [4.332, 10.339, 23.546], [6.035, 3.809, 17.935], [4.329, 5.087, 23.534], [2.427, 4.102, 17.975], [0.702, 3.916, 19.948], [0.779, 1.221, 19.696], [7.306, 2.932, 14.365], [9.579, 5.136, 21.576], [6.076, 2.608, 21.778], [7.826, 3.722, 22.059], [2.578, 7.862, 21.782], [4.571, 1.351, 19.248], [2.448, 2.156, 15.105], [2.578, 1.138, 23.172], [5.975, 9.423, 17.824], [0.828, 7.528, 23.593], [2.621, 9.373, 17.929], [9.163, 7.973, 13.752], [8.549, 3.803, 15.578], [1.371, 9.648, 14.241], [7.669, 7.936, 17.967], [2.439, 0.226, 15.021], [10.131, 4.342, 16.001], [1.384, 7.412, 16.483], [0.997, 7.917, 14.019], [9.366, 9.476, 12.209], [2.497, 5.702, 14.652], [7.982, 2.802, 17.68], [5.746, 9.418, 12.409], [7.597, 1.377, 15.786], [4.614, 5.89, 14.473], [9.573, 5.079, 19.557], [9.833, 4.177, 17.816], [8.361, 2.116, 11.848], [0.456, 6.32, 19.27], [0.845, 3.03, 15.99]]}, "structure_after_r2SCAN": {"cell_angstrom": [10.5, 10.5, 29.0], "elements": "O Si Si O Si Si O O O O O O O O Si Si O Si O O Si O Si O O O O O O O O O Si Si Si Si O Si O O O O O O O O O Si Si Si O O Si O Si Si Si O O Si O Si O O O O O O O O Si O O O O Hf O Hf Hf O O Hf O O Hf O O O O O O O O O Hf O O O O Hf Hf O Hf Hf Hf O O Hf O Hf O O Hf Hf Hf O Hf O Hf Hf O Hf O O O O O O O O O O O O Hf O O Hf O O Hf Hf O O O Y O Al Y O Al O O O O Y O O Y Al O Al O O", "tags": "00111101010010011110101010000111100000111001111110000100010111100000100121211221211121122222111212121221122221222221121211111112212111122221121211111111111111111111", "positions_angstrom": [[3.792, 8.636, 7.793], [7.759, 6.128, 6.06], [9.547, 0.965, 9.396], [8.563, 6.366, 12.382], [10.469, 8.713, 9.013], [2.214, 9.371, 11.073], [2.529, 9.743, 5.864], [4.177, 4.977, 9.957], [0.84, 8.974, 7.668], [9.662, 7.348, 9.073], [9.82, 1.981, 8.196], [0.315, 0.647, 6.176], [1.028, 8.649, 10.267], [5.934, 2.507, 5.77], [5.158, 8.145, 8.535], [5.841, 0.439, 11.934], [8.194, 3.735, 12.339], [3.186, 1.108, 9.224], [4.407, 1.088, 12.287], [5.305, 6.587, 8.152], [10.376, 0.27, 11.995], [7.894, 6.068, 7.671], [5.344, 4.214, 10.781], [7.062, 10.428, 5.724], [6.031, 2.965, 10.009], [6.581, 5.103, 5.612], [7.075, 1.338, 7.922], [5.059, 8.904, 5.487], [7.426, 7.683, 5.651], [5.15, 8.214, 10.138], [3.246, 8.475, 11.907], [6.116, 0.403, 10.344], [8.085, 5.172, 11.471], [0.003, 4.905, 6.199], [1.467, 10.311, 6.949], [2.9, 5.617, 5.993], [6.392, 8.9, 7.792], [5.436, 4.038, 6.078], [4.528, 3.674, 12.076], [5.154, 6.896, 12.586], [8.325, 1.631, 10.179], [0.161, 3.307, 6.046], [8.515, 2.015, 5.873], [6.514, 5.244, 11.095], [1.45, 10.218, 12.344], [0.256, 0.853, 10.494], [2.968, 2.266, 10.39], [1.372, 6.653, 14.818], [6.088, 1.552, 9.196], [7.073, 1.446, 6.304], [10.377, 5.223, 7.798], [4.625, 1.343, 8.502], [3.629, 8.592, 6.158], [8.854, 5.049, 10.022], [6.535, 8.962, 6.153], [9.963, 1.967, 6.576], [4.356, 5.309, 8.417], [2.456, 2.514, 13.155], [9.2, 5.596, 5.478], [3.498, 2.394, 11.949], [3.115, 10.257, 10.106], [4.871, 8.191, 11.749], [9.363, 9.914, 8.976], [1.372, 5.433, 5.525], [4.016, 4.548, 5.406], [2.956, 5.472, 7.619], [5.168, 4.098, 7.693], [2.117, 0.875, 8.023], [9.755, 1.558, 12.74], [3.246, 7.139, 5.586], [9.157, 5.873, 8.651], [6.975, 1.392, 12.672], [4.532, 7.598, 23.307], [2.674, 1.6, 17.512], [1.034, 10.412, 23.262], [6.287, 10.527, 19.224], [4.479, 4.317, 19.567], [1.034, 3.792, 21.772], [4.534, 9.044, 21.785], [9.965, 1.338, 17.397], [6.286, 5.207, 21.29], [4.352, 2.99, 17.72], [8.373, 6.162, 18.716], [3.076, 7.049, 18.517], [4.533, 3.791, 21.774], [6.131, 4.244, 14.533], [4.762, 7.326, 15.865], [6.286, 10.457, 21.3], [1.033, 5.158, 23.247], [8.031, 10.412, 23.261], [8.036, 5.159, 23.247], [2.784, 5.206, 21.291], [7.934, 1.164, 18.932], [9.868, 9.236, 17.638], [2.532, 5.337, 19.254], [8.031, 2.354, 23.303], [8.326, 8.653, 15.543], [8.031, 7.599, 23.306], [4.296, 2.71, 15.766], [6.282, 6.454, 22.877], [4.544, 8.16, 17.542], [4.531, 2.352, 23.305], [1.034, 9.046, 21.787], [2.863, 0.224, 19.135], [9.129, 10.437, 15.938], [2.784, 2.677, 21.49], [9.784, 7.931, 21.495], [8.033, 9.045, 21.786], [9.782, 10.458, 21.305], [6.528, 5.192, 19.17], [6.282, 7.931, 21.494], [2.783, 10.458, 21.303], [9.783, 6.452, 22.877], [9.782, 1.21, 22.886], [2.783, 6.454, 22.877], [1.051, 9.297, 19.676], [1.019, 2.706, 17.951], [1.033, 2.354, 23.302], [9.771, 0.118, 19.184], [6.283, 1.206, 22.884], [10.446, 5.856, 14.929], [1.26, 8.048, 18.048], [10.48, 10.171, 14.635], [4.511, 9.377, 19.678], [8.204, 3.941, 19.644], [5.91, 6.896, 18.406], [8.028, 9.223, 19.64], [9.782, 2.679, 21.492], [4.537, 10.41, 23.259], [6.229, 3.851, 17.674], [4.534, 5.158, 23.247], [2.648, 4.132, 17.7], [0.914, 3.977, 19.672], [1.01, 1.277, 19.425], [7.373, 2.921, 14.258], [9.784, 5.206, 21.29], [6.281, 2.678, 21.491], [8.032, 3.793, 21.773], [2.784, 7.932, 21.495], [4.747, 1.384, 18.943], [2.622, 1.979, 15.066], [2.783, 1.209, 22.885], [6.175, 9.466, 17.549], [1.033, 7.598, 23.306], [2.801, 9.418, 17.658], [9.244, 7.939, 13.576], [8.73, 3.74, 15.383], [1.539, 9.579, 14.087], [7.851, 7.964, 17.696], [2.695, 0.051, 14.875], [10.299, 4.324, 15.742], [1.473, 7.493, 16.198], [1.081, 7.889, 13.752], [9.42, 9.502, 12.119], [2.558, 5.675, 14.48], [8.18, 2.836, 17.479], [5.774, 9.405, 12.408], [7.704, 1.375, 15.678], [4.677, 5.825, 14.317], [9.773, 5.141, 19.276], [10.034, 4.224, 17.57], [8.395, 2.087, 11.796], [0.654, 6.368, 18.996], [1.013, 3.018, 15.786]]}, "run_times": ["melt and quench of 2 cells with the learned potential PET-MAD, 64 runs (164 atoms): 1,967 to 5,320 s each on 4 vCPUs (AMD EPYC, Intel Xeon).", "r²SCAN relaxation, 128 runs (164 atoms): 101 to 835 s each on 16 vCPUs (AMD EPYC, Intel Xeon).", "HSE06 single point, 4 runs (164 atoms): 487 to 615 s each on 16 vCPUs (AMD EPYC)."]}